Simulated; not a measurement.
{"property": "local vibrational modes of a defect", "host": "bulk 2H-MoS₂", "formula": "MoS2", "defect": "F on a site of S paired with O on a site of S", "symbol": "F_S–O_S", "charge": "0", "space_group_of_the_host": "P6_3/mmc", "series": ["Local modes of O on a site of S paired with another defect, in bulk 2H-MoS₂", "Local modes of F_S–O_S in bulk 2H-MoS₂, by charge", "Local modes of F_S–O_S(0) across hosts"], "method": "Every value is calculated by DFT, and not measured, in the plane-wave PAW program VASP 6.6.1, and is in the meta-GGA r²SCAN unless it's under another method's name. The cell has 72 sites, on the measured lattice (Physical Review B 65, 0921051, 2002), with one mean-value k-point, a cutoff of 500 eV and the PAW files F_GW_new, Mo_sv_GW, O_GW_new and S_GW. Each run began with a rough one in PBEsol. The form and spin that it starts from were the lowest at this charge in HSE06, in a search of many sites, shapes and spins in our DFT code, on an earlier build, in which this charge is stable for some Fermi levels. That leaves out states whose carrier spreads into the host's bands. Such a search misses a lower form in about 4% of cases. r²SCAN relaxed that start, and moved each light atom (O#2 and F#1) by ±0.02 Å along three axes. The other force constants began as the perfect supercell's in r²SCAN, with guessed springs for new bonds. Those that a local mode needs were then calculated, by further moves along it, until at least 95% of it lay along calculated moves. That analysis is by our own code. To compare methods, the screened hybrid HSE06 and the GGAs PBEsol and RPBE were each set to relax the defect in that cell, and to move it there along the highest of those modes, up to three (only the highest of a degenerate set), allowing for a small change in their shape. All keep that one lattice. Each method's own would change its values. There is no dispersion term, spin–orbit coupling, temperature or zero-point expansion of the lattice.", "lab_check": "For modes of heavier atoms, r²SCAN passed a check against 45 measured lines in semiconductors, with none in an oxide. It found no mode for one. Its harmonic values of the rest were 2.0% off on average and 9% at worst, and its changes between defects in one host were 8% off, with the right sign in 269 of the 270 that were over 3%. HSE06 was about 2% off, and PBEsol and RPBE 3 to 4% too low. Over both H and heavier atoms, 45 isotope shifts were 4.6% off. Most of the measured lines were read in abstracts, reviews and tables, and no mode in a gap of the host's bands was among them.", "known_error": "In 95 defects in oxides, nitrides and other crystals with wide gaps, a cell of about twice this size changed local modes by 0.5% on average and 2.6% at most, but for one that relaxed otherwise. A 2×2×2 k-mesh changed those of about 120 defects by 0.2% on average and 3% at most. Harder PAW files at 950 eV changed 115 defects' modes by 0.5% on average and 7% at most. Moving every atom changed three defects' by at most 0.2%. A mode near a band's edge can count as local in one cell and not in another, and one can be missed if it's weakly localised, above all in a gap, or if it lies mostly on a displaced neighbour. Under 1,000 cm⁻¹ HSE06's values, which come from its forces, are now and then rough. ", "definitions": "A local mode here lies outside the perfect crystal's phonon bands (over 1% above their top, or in a gap and 2.5% clear of them), and has at least 30% of its kinetic energy on the light atoms and their neighbours. The defect's other atoms may have modes of their own, which are given apart, and only where they were calculated and lie over 2% above the bands. The point group is that of the atoms within about 3 Å of the defect, to 0.05 Å. Modes that it makes degenerate are given as one, at their mean, since the cell's shape and its k-points can split them, and can lower the point group too. Wavenumbers are harmonic unless they're called anharmonic, and are for each element's commonest isotope. Whether a mode shows in infrared absorption or Raman scattering isn't calculated. A light atom's force constants and own wavenumbers are with every other atom held, along its three principal axes, and aren't lines of a spectrum. Its quartiles are those of the wavenumbers among which its kinetic energy along that axis is shared once all atoms move. Inside the host's bands these are rough, since they rest mostly on the perfect crystal's force constants, and are no sharp lines. A small v is a vacancy.", "structure_in_r²SCAN": {"shape": "One F lies 0.30 Å from a 3-fold site of S, with 3 Mo at 2.15 to 2.61 Å and 1 O at 2.45 Å. One O lies 0.57 Å from a 3-fold site of S, with 3 Mo at 2.02 to 2.05 Å and 1 F at 2.45 Å. Those two atoms are 2.45 Å apart.", "point_group": "Cs", "atoms_Å": {"F#1": "0.000 0.000 0.000", "O#2": "0.257 0.147 2.437", "Mo#3": "1.823 1.048 1.542", "Mo#4": "0.222 -1.615 1.400", "Mo#5": "-1.291 0.995 1.400"}, "largest_force_left_eV/Å": 0.008}, "electrons_in_r²SCAN": {"net_spin_μB": 1, "moments_in_the_atoms'_spheres_μB": {"Mo#3": 0.59, "Mo#4": 0.07, "Mo#5": 0.08}, "least_gap_within_one_spin_at_the_k_point_eV": 0.76, "energies_of_other_net_spins_above_it_unrelaxed_eV": {"3 μB": 1.2}}, "top_of_the_host's_phonon_bands_in_r²SCAN": "476 cm⁻¹, from the force constants of a perfect cell of 120 sites. Those lack the long-range field of the longest longitudinal optical waves, which may lie higher, or in a gap. Without that field a gap among the optical bands can also close, and a mode in it then isn't listed.", "local_modes": [{"r²SCAN_wavenumber_cm⁻¹": 538, "degeneracy": 1, "lies": "13% above the host's phonon bands", "shares_of_its_kinetic_energy": {"O#2": 0.77, "F#1": 0.1, "Mo#3": 0.04, "Mo#4": 0.03, "Mo#5": 0.03}, "moves_for_a_longest_of_1": {"F#1": "0.01 0.01 -0.32", "O#2": "-0.07 0.01 1.00", "Mo#3": "0.06 0.03 -0.07", "Mo#4": "0.00 -0.06 -0.05", "Mo#5": "-0.05 0.03 -0.05"}, "changes_of_bonds_with_those_moves": {"O#2–Mo#3": 0.59, "O#2–Mo#4": 0.59, "O#2–Mo#5": 0.52, "F#1–O#2": 1.3, "F#1–Mo#5": 0.23, "F#1–Mo#4": 0.23, "F#1–Mo#3": 0.2}, "direction_of_O#2's_move": "4° from the c axis", "isotopes_in_r²SCAN": [{"change": "¹⁸O in place of ¹⁶O at O#2", "wavenumber_cm⁻¹": 515, "shift_cm⁻¹": -23.2}], "by_method_cm⁻¹": {"r²SCAN": 538, "HSE06": 546, "PBEsol": 526, "RPBE": 513}, "methods'_range_as_%_of_their_mean": 6.2}, {"r²SCAN_wavenumber_cm⁻¹": 512, "degeneracy": 1, "lies": "8% above the host's phonon bands", "shares_of_its_kinetic_energy": {"O#2": 0.88, "Mo#5": 0.05, "Mo#4": 0.04}, "moves_for_a_longest_of_1": {"F#1": "0.03 -0.04 -0.01", "O#2": "0.50 -0.87 0.04", "Mo#4": "-0.03 0.08 0.04", "Mo#5": "-0.06 0.07 -0.04"}, "changes_of_bonds_with_those_moves": {"O#2–Mo#4": -0.8, "O#2–Mo#5": 0.84}, "direction_of_O#2's_move": "88° from the c axis", "isotopes_in_r²SCAN": [{"change": "¹⁸O in place of ¹⁶O at O#2", "wavenumber_cm⁻¹": 487, "shift_cm⁻¹": -25.4}], "by_method_cm⁻¹": {"r²SCAN": 512, "HSE06": 519, "PBEsol": 505, "RPBE": 493}, "methods'_range_as_%_of_their_mean": 5.1}, {"r²SCAN_wavenumber_cm⁻¹": 505, "degeneracy": 1, "lies": "6% above the host's phonon bands", "shares_of_its_kinetic_energy": {"O#2": 0.89, "Mo#3": 0.05}, "moves_for_a_longest_of_1": {"F#1": "0.00 0.00 0.10", "O#2": "-0.86 -0.50 -0.04", "Mo#3": "0.07 0.04 -0.05", "Mo#4": "0.04 0.04 0.02", "Mo#5": "0.05 0.01 0.02"}, "changes_of_bonds_with_those_moves": {"O#2–Mo#3": 0.97, "O#2–Mo#4": -0.51, "O#2–Mo#5": -0.51, "F#1–O#2": -0.26}, "direction_of_O#2's_move": "88° from the c axis", "isotopes_in_r²SCAN": [{"change": "¹⁸O in place of ¹⁶O at O#2", "no_value": "It then mixes with other modes, or no longer counts as local."}], "by_method_cm⁻¹": {"r²SCAN": 505, "HSE06": 509, "PBEsol": 499, "RPBE": 488}, "methods'_range_as_%_of_their_mean": 4.2}, {"r²SCAN_wavenumber_cm⁻¹": 261, "degeneracy": 1, "lies": "in the gap between the host's phonon bands, from 241 to 287 cm⁻¹", "shares_of_its_kinetic_energy": {"F#1": 0.31, "Mo#4": 0.17, "Mo#5": 0.16, "Mo#3": 0.08}, "moves_for_a_longest_of_1": {"F#1": "-0.80 -0.45 -0.41", "O#2": "0.01 0.01 0.16", "Mo#3": "-0.20 -0.11 0.00", "Mo#4": "0.05 0.31 0.03", "Mo#5": "0.29 -0.11 0.03"}, "changes_of_bonds_with_those_moves": {"O#2–Mo#3": -0.15, "O#2–Mo#4": -0.19, "O#2–Mo#5": -0.2, "F#1–O#2": 0.67, "F#1–Mo#5": -0.22, "F#1–Mo#4": -0.2, "F#1–Mo#3": 0.79}, "direction_of_F#1's_move": "66° from the c axis"}], "light_atoms_in_r²SCAN": [{"atom": "O#2", "neighbours_Å": {"Mo#3": 2.016, "Mo#4": 2.045, "Mo#5": 2.047, "F#1": 2.455}, "principal_axes": [{"axis": "-0.22 0.05 0.97", "force_constant_eV/Å²": 14.5, "own_wavenumber_cm⁻¹": 496, "quartiles_cm⁻¹": [540, 540, 540]}, {"axis": "-0.45 0.88 -0.14", "force_constant_eV/Å²": 14.0, "own_wavenumber_cm⁻¹": 489, "quartiles_cm⁻¹": [510, 510, 510]}, {"axis": "0.87 0.47 0.17", "force_constant_eV/Å²": 13.8, "own_wavenumber_cm⁻¹": 485, "quartiles_cm⁻¹": [500, 500, 500]}]}, {"atom": "F#1", "neighbours_Å": {"Mo#5": 2.148, "Mo#4": 2.149, "O#2": 2.455, "Mo#3": 2.607}, "principal_axes": [{"axis": "-0.19 -0.11 0.98", "force_constant_eV/Å²": 11.7, "own_wavenumber_cm⁻¹": 409, "quartiles_cm⁻¹": [350, 430, 430]}, {"axis": "-0.51 0.86 0.00", "force_constant_eV/Å²": 6.27, "own_wavenumber_cm⁻¹": 300, "quartiles_cm⁻¹": [300, 310, 330]}, {"axis": "0.84 0.50 0.22", "force_constant_eV/Å²": 4.04, "own_wavenumber_cm⁻¹": 240, "quartiles_cm⁻¹": [230, 240, 260]}]}], "bonds_by_method_Å": {"mean from O#2 to Mo#3, Mo#4 and Mo#5": {"r²SCAN": 2.036, "HSE06": 2.028, "PBEsol": 2.033, "RPBE": 2.051}, "mean from F#1 to Mo#5 and Mo#4": {"r²SCAN": 2.149, "HSE06": 2.137, "PBEsol": 2.143, "RPBE": 2.176}}, "host_crystal": {"primitive_cell_Å": ["3.1690 0.0000 0.0000", "-1.5845 2.7444 0.0000", "0.0000 0.0000 12.3240"], "supercell_matrices": {"72 sites": [[2, 4, 0], [2, -2, 0], [-1, 0, -1]]}}, "run_times": ["r²SCAN relaxation, force constants and local modes, in VASP, in the small cell (72 atoms): 4,825 s on 32 vCPUs (AMD EPYC).", "HSE06 relaxation and displacements, in VASP, in the small cell (72 atoms): 29,637 s on 32 vCPUs (AMD EPYC).", "PBEsol relaxation and displacements, in VASP, in the small cell (72 atoms): 1,405 s on 16 vCPUs (Intel Xeon).", "RPBE relaxation and displacements, in VASP, in the small cell (72 atoms): 1,848 s on 16 vCPUs (AMD EPYC).", "r²SCAN single point at another spin, in VASP, in the small cell (72 atoms): 351 s on 16 vCPUs (AMD EPYC)."]}